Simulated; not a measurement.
{"formula": "CaLaIn4", "space_group": "F-43m", "property": "orbital make-up of the electronic states", "method": {"name": "r²SCAN, with Löwdin's projections of the states", "program": "our DFT code", "known_error": "In our tests on 61 crystals, our DFT code and VASP agreed within 0.05 eV on a centre and 1 point on a share nine times in ten, but another choice of orbitals often changes a share by 10 to 60% of itself, and typically moves a centre by 0.1 eV, or by 0.3 for an early metal's d and 0.7 for a metal's p."}, "notes": ["Our DFT code projects the states on free atoms' orbitals, made orthogonal by Löwdin's method, and our own script averages over energy, so counts and shares are approximate.", "A shell's centre is the mean energy of the middle 80% of its filled states, over all its element's atoms, and its marks are the means around their 10% and 90% points. Its count includes its share of the bonds, so a formally empty shell has one too.", "Energies are from the Fermi level, and states are counted down to −12 eV, or −17 for La 5d, In 5s and In 5p. A shell may have gaps between its marks, so its centre is a mean and needn't be a level. Weight in a distant band can pull a mark far out, and the centre too.", "Densities of states are of both spins, and are converged to about 5%, except beside narrow peaks and in dips. Those at the Fermi level are averaged over about 0.1 eV, so beside a steep edge they take in its tail.", "The rest of the states lies in shells that aren't named, such as most elements' outer s, or in no orbital, as between the atoms. Most metals' empty p shells aren't projected on, so their neighbours' counts and shares take in part of that weight.", "The empty d shell of Ca is projected on for the shares, and not for the counts.", "The d shells of Ca and La are wide enough to take in part of the neighbours' states, so their weight in the filled states and at the Fermi level can be too high.", "The f shell of La is empty in the free atom, so its count is mixed in from other states, and its weight in the filled states and at the Fermi level depends much on the projection.", "These states are calculated without spin–orbit coupling, which would split In 5p."], "structure": {"cell": {"a": 8.663}, "sites": [["Ca", "4a", 0, 0, 0], ["La", "4c", 0.25, 0.25, 0.25], ["In", "16e", 0.625, 0.625, 0.625]], "relaxed_in": "r²SCAN", "starting_structure": "a calculated one from the Alexandria database"}, "values": {"filled_shells": {"La 5d": {"electrons_per_atom": 2.3, "centre_eV": -1.78, "lower_mark_eV": -5.4, "upper_mark_eV": -0.2}, "La 4f": {"electrons_per_atom": 0.1, "centre_eV": -1.17, "lower_mark_eV": -3.5, "upper_mark_eV": -0.2}, "In 5s": {"electrons_per_atom": 1.1, "centre_eV": -5.54, "lower_mark_eV": -8.5, "upper_mark_eV": -1.8}, "In 5p": {"electrons_per_atom": 2.2, "centre_eV": -2.84, "lower_mark_eV": -7.1, "upper_mark_eV": -0.5}}, "states_at_the_fermi_level_per_eV_per_atom": 0.7, "mean_states_per_eV_per_atom_in_ranges_from_the_fermi_level": {"−1.5 to 0 eV": 0.52, "−0.3 to 0 eV": 0.5, "0 to 0.3 eV": 0.65, "0 to 1.5 eV": 0.75}, "shares_at_the_fermi_level_percent": {"In 5p": 41, "La 5d": 34, "Ca 3d": 13, "In 5s": 6, "La 4f": 2, "the rest": 4}, "states_at_the_fermi_level_per_eV_per_atom_of_its_element": {"Ca 3d": 0.56, "La 5d": 1.42, "La 4f": 0.1, "In 5s": 0.06, "In 5p": 0.42}}, "ground_state": {"method": "r²SCAN", "program": "our DFT code", "energy_above_hull_meV_per_atom": 105, "magnetic_order": "none"}, "notes_on_the_results": {"notes": ["Within 1.5 eV of the Fermi level the density of states, per eV and atom and averaged over about 0.1 eV, is highest (2.61) at the upper end of that range. Within 1.5 eV of the Fermi level it is lowest (0.35) at −0.85 eV."]}, "run_times": {"this_property": ["Our DFT code, r²SCAN single point with density of states, 2 runs (6 atoms, 7×7×7 k-mesh, 13×13×13 k-mesh for the density of states): 42 to 43 s each on 4 vCPUs (Intel Xeon).", "Of these, the runs added for the analysis of the shells (methods run: r²SCAN) used 2.9 vCPU-minutes.", "Of these, the runs added for the analysis of the Fermi level (methods run: r²SCAN) used 2.8 vCPU-minutes.", "A calculation may also rest on runs that weren't added for it."]}}